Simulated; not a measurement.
{"formula": "Li4SrN2", "space_group": "I4_1/amd", "property": "electric field gradients and quadrupole couplings", "method": {"name": "r²SCAN", "program": "dft", "known_error": "In our tests on 74 crystals, 83 quadrupole couplings of various elements lay typically 10% from the measured ones, and within 25% four times in five, though small ones can be far off."}, "notes": ["The gradients are for atoms at rest. Vzz is the tensor's principal value of largest size. A coupling is the size of eQVzz/h, for the isotope's tabulated quadrupole moment Q (Stone, IAEA, INDC(NDS)-0833, 2021). A site's number counts its element's sites in the structure's order.", "The remaining notes are on the crystal's structure and ground state.", "The gap in r²SCAN is typically 20 to 30% too narrow, by our tests."], "caution": "Some of these results are doubtful; see the notes after them.", "structure": {"origin_choice": 2, "cell": {"a": 3.797, "c": 26.859}, "sites": [["Li", "8e", 0, 0.25, 0.3029], ["Li", "8e", 0, 0.25, 0.7711], ["Sr", "4a", 0, 0.75, 0.125], ["N", "8e", 0, 0.25, 0.0567]], "relaxed_in": "r²SCAN", "starting_structure": "a calculated one from the Materials Project"}, "values": {"sites": {"Li1": {"Vzz_1e21_V_per_m2": -0.76, "asymmetry": 0.01, "isotope": "7Li", "quadrupole_coupling_size_MHz": 0.734, "highest_NQR_line_MHz": 0.367}, "Li2": {"Vzz_1e21_V_per_m2": 0.39, "asymmetry": 0.19, "isotope": "7Li", "quadrupole_coupling_size_MHz": 0.38, "highest_NQR_line_MHz": 0.191}, "Sr": {"Vzz_1e21_V_per_m2": -7.9, "asymmetry": 0.0, "isotope": "87Sr", "quadrupole_coupling_size_MHz": 58.2, "highest_NQR_line_MHz": 9.7}, "N": {"Vzz_1e21_V_per_m2": -0.6, "asymmetry": 0.88, "Vzz_axis": "at right angles to c", "isotope": "14N", "quadrupole_coupling_size_MHz": 0.297, "highest_NQR_line_MHz": 0.288}}}, "ground_state": {"method": "r²SCAN", "program": "dft", "energy_above_hull_meV_per_atom": 0, "magnetic_order": "none"}, "notes_on_the_results": {"notes": ["By Löwdin's projections, N's p orbital along the axis of Vzz holds 1.57 electrons, and the two across it 1.55 each on average. These counts move charge from anions to cations, so they compare only between sites with like neighbours, and to about 0.03 electron. In our tests an imbalance of under 0.2 electron followed the gradient poorly.", "Where the asymmetry is near 1, Vzz's sign and axis say little."]}, "run_times": {"this_property": ["r²SCAN single point with electric field gradients (14 atoms, 200 k-points): 6 s on 4 vCPUs (AMD EPYC).", "r²SCAN single point (14 atoms, 200 k-points): 9 s on 4 vCPUs (AMD EPYC).", "Together these used 60 vCPU-seconds."]}}